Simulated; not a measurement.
{"property": "migration barrier of a dopant or an impurity", "host": "SnO2", "host_structure": "rutile", "guest": "Si", "defect": "interstitial Si", "charge": 4, "unpaired_electrons": 0, "choice_of_charge": "A rough first look in r²SCAN tried the charges +4, +2 and 0, and set aside 0, for which it had no lowest form that held its carriers. This one was taken as the lowest of the rest over part of the gap. It needn't be the stable one at a given Fermi level.", "definition": "The highest point of the lowest path that was found on which the guest can travel without end in at least one direction, counted from the defect's lowest form (a form is a relaxed local minimum), at a fixed charge and spin. As for diffusion in equilibrium, the path needn't pass through that form, though a guest that starts there has to get out of it first. The guest may take a host atom's site while that atom stays beside it (within 3.3 Å for the lowest form, unless the path has a lower one, and about 4.7 Å on the way, or 0.3 Å more in the larger cell). It leaves out the energy to form the defect, and any trapping at others.", "method": "Plane-wave PAW DFT in our DFT code, on the host's r²SCAN lattice, with the supercell fixed and all atoms free. Forms were relaxed from many starts and joined by climbing-image elastic bands, in r²SCAN at 420 eV, in 72 sites with one mean-value k-point. The search then went on from its low forms and hops in 270 sites with one mean-value k-point. In all it took 90 relaxations and 60 bands in r²SCAN. r²SCAN's barrier is from single points on the deciding structures, at 520 eV with 2×2×2 k-points. HSE06's adds to each of those the change from r²SCAN to HSE06 in the 72-site cell, where both relaxed the forms and the bands. HSE06 had no search of its own. The barrier has no spin polarisation. Single points at 420 eV, with the searches' k-points, then tested the lowest form and the highest saddle against r²SCAN's triplet and, if that lay under 2.5 eV above, against a start with opposite spins. Warnings about magnetism can come from those. A charged cell has a uniform background, and no correction, which would nearly cancel in a barrier. There is no zero-point, thermal, spin–orbit or added dispersion term.", "known_errors": "Against measured barriers of interstitials, r²SCAN missed 13 in covalent semiconductors, mostly silicon, by 0.11 eV on average (at worst 0.75 too low); 5 of H, Li and He in TiO₂, SnO₂ and In₂O₃ by 0.42 eV on average (at worst 1.15 too low); and 10 loosely measured ones, most in nitrides, by 0.43 eV on average (at worst 1.15 too low). HSE06 did about as well. None was of a halogen or in HfO₂, ZrO₂ or Al₂O₃, and a measured barrier can include trapping or be along a harder direction. The search can miss a lower form or path. A second one, with other random starts and twice the effort, moved 3 of 97 barriers by over 0.1 eV. VASP, on the same structures, came within 0.02 eV of 18 r²SCAN barriers of closed-shell defects in hosts with a gap, on average, and 0.11 at worst.", "doubts": ["Some of these results are doubtful; see the notes after them."], "migration_barrier_eV": {"r2SCAN": 0.24, "HSE06": 0.26}, "r2SCAN_barrier_is_for_travel": "along [0 0 1]", "directions": {"about": "These are r²SCAN's as relaxed, and those by extent count from form A. Directions and planes are in the conventional cell, and stand for their equivalents, which together may span more dimensions than one path does. All but the lowest had a lighter search, and so are upper bounds.", "r2SCAN_barriers_by_extent_of_travel_eV": {"along [0 0 1]": 0.24, "in all three dimensions": 2.68}}, "path": {"about": "Structures and energies here are r²SCAN's as relaxed, before the final single points, and energies count from form A. A letter stands for all of a form's copies by symmetry, and a hop may be taken either way. Up to five of the lowest forms are listed, with those on the path. Other atoms than those named may lie well off their sites.", "forms": {"A": {"r2SCAN_energy_eV": 0.0, "is": "Si between the sites. Nearest to the guest are 6 O at 1.72 to 1.86 Å."}, "B": {"r2SCAN_energy_eV": 0.03, "is": "Si between the sites. Nearest to the guest are 4 O at 1.64 Å."}, "C": {"r2SCAN_energy_eV": 1.98, "is": "Si between the sites, with a displaced Sn atom 3.0 Å from it. Nearest to the guest are 4 O at 1.62 to 1.68 Å."}}, "hops": [{"hop": 1, "between": ["A", "B"], "largest_moves": "Si by 0.8 Å", "r2SCAN_energies_along_it_eV": [0.0, 0.12, 0.24, 0.13, 0.03], "is_the_highest": true}], "a_sequence_of_hops_that_repeats": [1, 1], "at_the_highest_saddle": "Nearest to the guest are 4 O at 1.67 to 1.70 Å."}, "r2SCAN_as_relaxed_by_sites_in_the_supercell_eV": {"72": 0.22, "270": 0.24, "72, for the larger cell's form and saddle": 0.22}, "structures": {"about": "The cells are the host's r²SCAN ones. The atoms are those within 4.5 Å of the guest, in Å from it, as r²SCAN relaxed them. The saddle needn't lie beside the lowest form.", "space_group": "P4_2/mnm (136)", "conventional_cell_ang": [[4.76, 0.0, 0.0], [0.0, 4.76, 0.0], [0.0, 0.0, 3.2]], "supercell_ang": [[14.28, 0.0, 0.0], [0.0, 14.28, 0.0], [0.0, 0.0, 16.002]], "lowest_form": ["Si 0.00 0.00 0.00", "O 0.95 1.43 0.00", "O -0.95 -1.43 0.00", "O -1.15 0.71 1.27", "O 1.15 -0.71 1.27", "O -1.15 0.71 -1.28", "O 1.15 -0.71 -1.28", "Sn 2.72 0.05 0.00", "Sn -2.72 -0.05 0.00", "Sn -0.01 2.53 1.64", "Sn 0.01 -2.53 1.64", "Sn -0.01 2.53 -1.64", "Sn 0.01 -2.53 -1.64", "O -0.93 3.31 0.00", "O 0.93 -3.31 0.00", "O 0.89 1.47 3.16", "O -0.90 -1.47 3.16", "O 0.89 1.47 -3.16", "O -0.90 -1.47 -3.16", "O 3.31 0.94 1.66", "O -3.32 -0.94 1.66", "O 3.32 0.94 -1.66", "O -3.32 -0.94 -1.66", "Sn 2.37 0.06 3.24", "Sn 2.37 0.05 -3.24", "Sn -2.37 -0.06 -3.24", "Sn -2.37 -0.06 3.24", "O 3.85 -1.54 0.00", "O -3.85 1.54 0.00", "O 1.48 3.86 1.59", "O 1.48 3.86 -1.59", "O -1.48 -3.86 1.59", "O -1.48 -3.86 -1.59"], "highest_saddle": ["Si 0.00 0.00 0.00", "O -1.36 0.90 -0.34", "O 1.36 -0.90 -0.34", "O 0.75 1.16 0.99", "O -0.75 -1.17 0.99", "O 0.79 1.32 -1.75", "O -0.79 -1.33 -1.75", "Sn -0.04 2.74 -0.41", "Sn 0.03 -2.74 -0.41", "Sn 2.61 0.01 1.32", "Sn -2.61 -0.01 1.32", "Sn 2.48 0.04 -2.00", "Sn -2.48 -0.05 -2.00", "O -1.48 0.89 2.79", "O 1.48 -0.90 2.79", "O 3.30 0.92 -0.34", "O -3.30 -0.93 -0.34", "O -0.94 3.29 1.27", "O 0.93 -3.29 1.27", "Sn -0.07 2.39 2.90", "Sn 0.07 -2.40 2.90", "O 1.45 -0.88 -3.51", "O -1.46 0.87 -3.51", "O -0.98 3.32 -2.03", "O 0.97 -3.33 -2.03", "O 1.54 3.87 -0.34", "O -1.54 -3.88 -0.34", "Sn -0.01 2.34 -3.57", "Sn 0.01 -2.34 -3.57", "O 3.87 -1.51 1.24", "O -3.87 1.50 1.24", "O 3.28 1.00 2.89", "O -3.28 -1.01 2.89"]}, "notes_on_the_results": {"doubts": ["In r²SCAN a form with the displaced host atom further from the guest, or the host further rearranged, lies up to 0.2 eV below the lowest compact form. It isn't the zero here, so the barrier may be too low by that much, or the defect may break up before it travels."]}, "warnings_in_any_run_including_those_set_aside": {"cutoff_below_recommended": "The cutoff of 420 eV is below the recommended 500 eV.", "lost_moment": "An atom or the cell lost its initial magnetic moment.", "neb_end_point": "The last end point is at least 0.024 eV higher than another geometry on the same side of the energy maximum, so the barrier from this end point is underestimated."}, "run_times": ["a first look at one charge, with several r²SCAN relaxations side by side, in our DFT code (73 atoms): 186 s on 16 vCPUs (AMD EPYC).", "a stretch of the search, which is many r²SCAN relaxations and elastic bands, in our DFT code, 2 runs (73 to 271 atoms): 3,804 to 4,194 s each on 16 vCPUs (AMD EPYC).", "r²SCAN single point, in our DFT code, 2 runs (73 atoms): 12 s each on 16 vCPUs (AMD EPYC).", "r²SCAN single point, at the higher cutoff and on the finer mesh, in our DFT code, 3 runs (271 atoms): 369 to 377 s each on 16 vCPUs (AMD EPYC).", "relaxations in r²SCAN and then in HSE06, in our DFT code, 2 runs (73 atoms): 63 to 65 s each on 16 vCPUs (AMD EPYC).", "elastic bands in r²SCAN and then in HSE06, with their ends' relaxations, in our DFT code (73 atoms): 189 s on 16 vCPUs (AMD EPYC).", "HSE06 single point, in our DFT code (73 atoms): 44 s on 16 vCPUs (AMD EPYC).", "r²SCAN single points that test a closed shell against spin-polarised states, in our DFT code, 3 runs (73 to 271 atoms): 25 to 683 s each on 16 vCPUs (AMD EPYC)."]}